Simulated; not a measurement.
{"subject": "Segregation of S to the coincidence interface of Cu(111) with C-terminated 3C-SiC(-1-1-1)", "series": ["Guests at the coincidence interface of Cu(111) with C-terminated 3C-SiC(-1-1-1), in which the guest changes", "S at the interfaces of Cu (fcc), in which the other material or the faces that meet changes"], "method": "Plane-wave PAW r²SCAN, at a cutoff of 450 eV, with no spin–orbit coupling, zero-point energy or entropy. The periodic cell has 163 sites and one guest for every 0.72 nm² of the interface, 9.1 Å from its images. Its size is fixed, and its second interface, whose atoms are held, is 14.4 Å away across the Cu. The learned potential PET-MAD proposed forms at the interface from 68 starts. r²SCAN relaxed 8 of those forms, mostly the likeliest to be lowest. The perfect crystal, in a cell of 108 sites, was searched likewise. The starts had the guest both on sites and in holes, and an atom that it replaces goes to the perfect crystal. A guest beside a vacancy wasn't tried, and a large one may lie lower there. Nor was it tried on the sites of the SiC or inside that, where it may lie lower. Relaxations ran to 0.015 eV/Å, looser than the program's default, on 6 k-points with a Gaussian smearing of 0.25 eV. Each energy is a single point on 34 k-points, at a smearing of 0.15 eV, with a search for lower electronic states, extrapolated to no smearing. In those the program solves a few k-points and interpolates to the rest, which isn't its default, and the search's trials take a coarser mesh. The other cells' meshes are about as dense. The other methods are such single points on r²SCAN's lowest structures, scaled to their own volume of Cu: PBEsol (390 eV, lengths × 0.9964) and RPBE (390 eV, lengths × 1.0269). Neighbours are an element's atoms up to 1.25 times as far as its nearest. A segregation energy is a form's energy less that of the guest's lowest form in the perfect crystal, so a negative one means that the interface binds it. Whether the guest would dissolve or precipitate isn't tested.", "known_errors": "In our tests on 6 cases at interfaces, twice the area moved the lowest segregation energy by 0.04 eV on average (8% of the mean size, and at most 0.11 eV), and the change in the work of separation by 0.07 eV on average (8% of the mean size, and at most 0.18 eV). Harder searches on other potentials found a form over 0.05 eV lower, in the bulk or at the interface, in none of 20 random cases, and on the faces in 4 of 20. None of those tests had a compound wire or SiO2. ", "lab_check": "Too few measurements could be compared to pass or fail our segregation energies at interfaces. Against the only one, a loosely measured enthalpy at Al's interface with Al₂O₃, r²SCAN bound the guest too weakly, by 57% of the measured size.", "clean_interface": {"method": "r²SCAN", "surface_cells_of_wire_and_partner": [13, 9], "angle_between_their_shortest_lattice_vectors_deg": 13.9, "wire_strain_percent": 0, "partner_principal_strains_percent": [-1.4, -1.4], "wire_thickness_A": 14.4, "partner_thickness_A": 10.3, "wire_atoms_in_a_full_layer": 13, "wire_atoms_added_at_the_interface": 0, "wires_outer_layers": [{"atoms": 13, "spacing_from_the_partners_first_layer_A": 1.86}], "pairs_across_the_interface": {"Cu-C": {"shortest_A": 1.98, "within_2.5_A": {"pairs_per_nm2": 26.4, "mean_A": 2.25}}, "Cu-Si": {"shortest_A": 2.51, "within_2.92_A": {"pairs_per_nm2": 16.7, "mean_A": 2.69}}}, "work_of_separation_J_m2": 3.07, "work_of_parting_one_layer_within_the_wire_J_m2": 3.39, "found_by": "learned potentials' searches over translations and the number of the wire's atoms, with the lowest forms relaxed in r²SCAN. The orientation and termination were chosen, and the interface was kept sharp."}, "in_the_perfect_crystal": [{"form": "in place of Cu", "r²SCAN": {"site_without_the_guest": {"neighbours": "12 Cu at a mean 2.53 Å", "Voronoi_volume_A3": 11.4}, "guest_to_neighbours_A": {"Cu": [2.55, 2.55, 2.55, 2.56, 2.56, 2.56, 2.56, 2.56, 2.57, 2.57, 2.57, 2.57]}, "guest_Voronoi_volume_A3": 11.9, "largest_move_of_the_host_A": 0.04, "guest_Bader_charge_e": -0.75, "guest_Hirshfeld_moment_muB": 0.0}, "PBEsol": {"guest_Hirshfeld_moment_muB": 0.0}, "RPBE": {"guest_Hirshfeld_moment_muB": 0.0}}, {"form": "interstitial", "r²SCAN": {"nearest_site_of_the_clean_cell_A": 1.5, "guest_to_neighbours_A": {"Cu": [2.08, 2.12, 2.13, 2.14, 2.16, 2.23]}, "guest_Voronoi_volume_A3": 9.6, "largest_move_of_the_host_A": 0.58, "guest_Bader_charge_e": -0.8, "guest_Hirshfeld_moment_muB": 0.0, "above_the_lowest_eV": 1.96}}], "at_the_interface": [{"form": "in place of Cu, 1.0 Å from the plane (the tightest site)", "such_places_per_nm2": 1.39, "r²SCAN": {"site_without_the_guest": {"neighbours": "1 C at a mean 1.98 Å and 9 Cu at a mean 2.53 Å", "Voronoi_volume_A3": 11.2}, "guest_to_neighbours_A": {"C": [1.8]}, "guest_Voronoi_volume_A3": 11.8, "largest_move_of_the_host_A": 0.09, "guest_Bader_charge_e": -0.44, "guest_Hirshfeld_moment_muB": 0.0, "segregation_energy_eV": -1.04}, "PBEsol": {"guest_Hirshfeld_moment_muB": 0.0}, "RPBE": {"guest_Hirshfeld_moment_muB": 0.0}}, {"form": "in place of Cu, 0.7 Å from the plane", "such_places_per_nm2": 4.17, "r²SCAN": {"site_without_the_guest": {"neighbours": "1 C at a mean 2.04 Å, 9 Cu at a mean 2.53 Å and 2 Si at a mean 2.98 Å", "Voronoi_volume_A3": 11.3}, "guest_off_that_site_A": 0.65, "guest_to_neighbours_A": {"C": [1.8], "Cu": [2.29, 2.41, 2.46, 2.62, 2.72, 2.73, 2.8]}, "guest_Voronoi_volume_A3": 11.9, "largest_move_of_the_host_A": 0.48, "guest_Bader_charge_e": -0.44, "guest_Hirshfeld_moment_muB": 0.0, "segregation_energy_eV": -0.87}}, {"form": "in place of Cu, 0.7 Å from the plane", "such_places_per_nm2": 4.17, "r²SCAN": {"site_without_the_guest": {"neighbours": "1 C at a mean 2.04 Å and 9 Cu at a mean 2.53 Å", "Voronoi_volume_A3": 11.3}, "guest_off_that_site_A": 0.62, "guest_to_neighbours_A": {"C": [1.8], "Cu": [2.31, 2.41, 2.43, 2.61, 2.7, 2.82, 2.85, 2.86]}, "guest_Voronoi_volume_A3": 11.9, "largest_move_of_the_host_A": 0.44, "guest_Bader_charge_e": -0.44, "guest_Hirshfeld_moment_muB": 0.0, "segregation_energy_eV": -0.85}}, {"form": "in place of Cu, 3.0 Å from the plane", "such_places_per_nm2": 4.17, "r²SCAN": {"site_without_the_guest": {"neighbours": "12 Cu at a mean 2.52 Å", "Voronoi_volume_A3": 11.4}, "guest_off_that_site_A": 0.33, "guest_to_neighbours_A": {"Cu": [2.33, 2.33, 2.35, 2.48, 2.51, 2.57, 2.63, 2.65, 2.68, 2.74, 2.75, 2.87]}, "guest_Voronoi_volume_A3": 11.8, "largest_move_of_the_host_A": 0.16, "guest_Bader_charge_e": -0.76, "guest_Hirshfeld_moment_muB": 0.0, "segregation_energy_eV": -0.1}}, {"form": "in place of Cu, 3.0 Å from the plane", "such_places_per_nm2": 4.17, "r²SCAN": {"site_without_the_guest": {"neighbours": "12 Cu at a mean 2.54 Å", "Voronoi_volume_A3": 11.5}, "guest_to_neighbours_A": {"Cu": [2.44, 2.48, 2.49, 2.5, 2.54, 2.55, 2.57, 2.6, 2.61, 2.68, 2.7, 2.74]}, "guest_Voronoi_volume_A3": 12.0, "largest_move_of_the_host_A": 0.12, "guest_Bader_charge_e": -0.75, "guest_Hirshfeld_moment_muB": 0.0, "segregation_energy_eV": -0.09}}, {"form": "in place of Cu, 3.0 Å from the plane", "such_places_per_nm2": 4.17, "r²SCAN": {"site_without_the_guest": {"neighbours": "12 Cu at a mean 2.53 Å", "Voronoi_volume_A3": 11.4}, "guest_off_that_site_A": 0.36, "guest_to_neighbours_A": {"Cu": [2.34, 2.35, 2.39, 2.43, 2.5, 2.59, 2.6, 2.62, 2.63, 2.8, 2.82, 2.87]}, "guest_Voronoi_volume_A3": 11.8, "largest_move_of_the_host_A": 0.16, "guest_Bader_charge_e": -0.75, "guest_Hirshfeld_moment_muB": 0.0, "segregation_energy_eV": -0.01}}, {"form": "in place of Cu, 3.0 Å from the plane (the roomiest site)", "such_places_per_nm2": 4.17, "r²SCAN": {"site_without_the_guest": {"neighbours": "12 Cu at a mean 2.53 Å", "Voronoi_volume_A3": 11.5}, "guest_to_neighbours_A": {"Cu": [2.43, 2.46, 2.48, 2.49, 2.5, 2.56, 2.57, 2.59, 2.63, 2.69, 2.7, 2.78]}, "guest_Voronoi_volume_A3": 12.0, "largest_move_of_the_host_A": 0.21, "guest_Bader_charge_e": -0.75, "guest_Hirshfeld_moment_muB": 0.0, "segregation_energy_eV": 0.01}}], "lowest_form": {"segregation_energy_eV": {"r²SCAN": -1.04, "PBEsol": -0.97, "RPBE": -0.96}, "agreement": "The methods agree on the sign. In r²SCAN, PBEsol and RPBE the interface binds the guest. They span 0.08 eV, or 8% of the largest."}, "cohesion": {"method": "The cell is parted between its two materials by 13 Å of vacuum, with a dipole correction, and relaxed. The change in the work of separation is the guest's energy on the faces less that in its lowest form at the interface (Rice and Wang's measure), so a positive one strengthens it and a negative one embrittles it. This is ideal brittle parting, with no plasticity, and it matters only as far as the guest gathers there. r²SCAN relaxed 5 of the potential's forms on the faces. The two materials stay joined at the cell's second interface.", "lab_check": "This sort missed its lab check, of the sign of a guest's effect on adhesion. With the guest in the lowest form that counted on either face, r²SCAN (in some cases r²SCAN+rVV10) had the right sign in 12 of 13 cases where it lowers a measured adhesion, and in 6 of 11 where it raises one (3 of 11 before we found values on oxides' faces unsound, and stopped counting them). With the guest kept on the wire's face those were 9 of 13 and 9 of 11. Most of the measurements are loose, and a bare face can be far more reactive than a real one.", "doubts": ["Some of these results are doubtful; see the notes after them."], "with_the_guest_on_the_face_of_the_wire": {"form": "added, 1.6 Å beyond the outermost plane of the face of Cu", "r²SCAN": {"guest_to_neighbours_A": {"Cu": [2.2, 2.21, 2.21]}, "largest_move_of_the_host_A": 0.13, "guest_Bader_charge_e": -0.64, "guest_Hirshfeld_moment_muB": 0.0, "change_in_work_function_eV": 0.27, "segregation_energy_eV": -2.21}, "PBEsol": {"guest_Hirshfeld_moment_muB": 0.0}, "RPBE": {"guest_Hirshfeld_moment_muB": 0.0}, "change_in_work_of_separation_eV_per_guest": {"r²SCAN": -1.17, "PBEsol": -0.98, "RPBE": -1.03}, "at_this_coverage": {"r²SCAN": {"J_m2": -0.26, "percent_of_the_clean_work": -8.5}}, "agreement": "The methods agree on the sign. In r²SCAN, PBEsol and RPBE it lowers the work of separation of the interface. They span 0.19 eV, or 16% of the largest."}, "with_the_guest_on_the_face_of_the_other_material": {"form": "added, 1.5 Å beyond the outermost plane of the face of SiC", "r²SCAN": {"guest_to_neighbours_A": {"C": [1.92, 1.92], "Si": [2.38]}, "largest_move_of_the_host_A": 0.25, "guest_Bader_charge_e": 0.03, "guest_Hirshfeld_moment_muB": 0.11, "change_in_work_function_eV": -0.03, "segregation_energy_eV": -1.54}, "PBEsol": {"guest_Hirshfeld_moment_muB": 0.15}, "RPBE": {"guest_Hirshfeld_moment_muB": 0.11}, "change_in_work_of_separation_eV_per_guest": {"r²SCAN": -0.51, "PBEsol": -1.11, "RPBE": -0.59}, "at_this_coverage": {"r²SCAN": {"J_m2": -0.11, "percent_of_the_clean_work": -3.7}}, "agreement": "The methods agree on the sign. In r²SCAN, PBEsol and RPBE it lowers the work of this parting, which isn't the easiest. They span 0.60 eV, or 54% of the largest."}, "notes_on_the_results": {"doubts": ["In r²SCAN, PBEsol and RPBE, on the faces, the cell without the guest is magnetic, and the guest can change its moments."]}}, "structure": {"about": "The lowest form at the interface, relaxed in r²SCAN, in Å, from the guest outwards. The interface is normal to z.", "cell": [[8.849, 2.189, 0.0], [-6.32, 6.568, 0.0], [0.0, 0.0, 24.694]], "atoms": "S 0.00 0.00 0.00; C 0.00 0.00 1.80; Cu -2.51 -0.12 -0.26; Cu 1.17 2.24 -0.26; Cu 1.38 -2.13 -0.26; Cu -1.39 2.15 -0.27; Cu -1.15 -2.30 -0.27; Cu 2.58 0.14 -0.27; Cu -1.29 0.73 -2.36; Cu 0.03 -1.49 -2.36; Cu 1.30 0.75 -2.36; Si -1.29 -1.25 2.31; Si 1.73 -0.49 2.31; Si -0.44 1.74 2.31; C -2.94 -0.74 1.65; C 2.11 -2.17 1.65; C 0.83 2.92 1.65; C -0.83 -2.92 1.65; C -2.11 2.19 1.65; C 2.95 0.74 1.65; Cu -2.49 -1.50 -2.32; Cu -0.03 2.91 -2.32; Cu 2.56 -1.42 -2.32; Si 0.85 -3.40 2.24; Si -3.37 0.96 2.24; Si 2.52 2.44 2.24; Cu 3.81 -2.13 -0.21; Cu -3.81 2.18 -0.17; Cu -3.77 0.73 -2.28; Cu 2.54 2.91 -2.28; Cu 1.27 -3.65 -2.28; Cu -2.55 2.94 -2.29; Cu -1.25 -3.70 -2.29; Cu 3.84 0.75 -2.29; C -1.27 -1.22 4.19; C 1.69 -0.48 4.19; C -0.43 1.71 4.19; Cu -1.25 -0.73 -4.38; Cu 0.01 1.45 -4.38; Cu 1.27 -0.73 -4.38; Cu -5.04 0.02 -0.17; Si 0.43 -1.71 4.80; Si -1.69 0.49 4.80; Si 1.27 1.22 4.80; Cu 5.12 -0.04 -0.21; Si 4.63 0.24 2.25; Si 3.80 -2.68 2.25; Cu -2.54 1.47 -4.38; Cu 0.00 -2.95 -4.38; Cu 2.56 1.46 -4.38; C 0.85 -3.41 4.15; C -3.37 0.97 4.15; C 2.53 2.44 4.15; C 5.06 -1.46 1.59; C -5.06 1.46 1.60; Cu 5.07 -1.46 -2.29; Cu -3.77 -0.73 -4.37; Cu 1.27 3.63 -4.37; Cu 2.53 -2.91 -4.37; Cu -1.27 3.65 -4.36; Cu -2.51 -2.94 -4.37; Cu 3.82 -0.72 -4.36; Si -2.53 -2.44 4.80; Si 3.38 -0.97 4.80; Si -0.84 3.41 4.80; C 3.80 -2.67 4.16; C 4.64 0.24 4.16; Cu 0.01 0.00 -6.45; Cu -6.28 2.17 -0.17; Si -3.79 2.68 4.78; Cu 6.28 -2.23 -0.21; Si -4.64 -0.24 4.78; Cu -5.05 1.46 -4.34; Cu -2.52 0.01 -6.43; Cu 1.28 2.18 -6.43; Cu 1.26 -2.19 -6.43; Cu -1.26 2.19 -6.43; Cu -1.26 -2.19 -6.43; Cu 2.54 0.00 -6.43; C 0.42 -1.70 6.69; C -1.69 0.49 6.69; C 1.27 1.22 6.69; Si 0.00 0.00 7.30; Si 6.74 -1.94 2.25; C -2.53 -2.43 6.69; C 3.37 -0.98 6.69; C -0.84 3.41 6.69; Cu 3.79 -2.19 -6.42; Cu -3.79 2.19 -6.42; Si -0.85 -2.92 7.31; Si 2.95 0.73 7.31; Si -2.10 2.19 7.31; Si 2.11 -2.20 7.31; Si -2.96 -0.73 7.31; Si 0.85 2.92 7.31; C -3.79 2.67 6.68; C -4.64 -0.24 6.68; C 6.74 -1.94 4.16; Cu -5.04 0.00 -6.42; Cu 5.07 0.00 -6.43; Si -6.74 1.95 4.78; Cu -1.26 0.74 -8.51; Cu 0.00 -1.46 -8.51; Cu 1.27 0.72 -8.51; Cu -2.52 -1.45 -8.48; Cu 0.01 2.91 -8.48; Cu 2.52 -1.46 -8.48; Si -5.06 1.46 7.31; Si 5.06 -1.46 7.32; C 0.00 0.00 9.20; Cu -6.32 2.18 -6.42; Cu 6.32 -2.20 -6.42; Cu -3.78 0.74 -8.48; Cu 1.26 -3.65 -8.48; Cu -2.53 2.92 -8.47; Cu -1.26 -3.66 -8.47; Cu 2.54 2.91 -8.48; Cu 3.80 0.73 -8.47; C -6.74 1.95 6.68; C -0.85 -2.91 9.20; C 2.94 0.72 9.20; C -2.10 2.19 9.20; C 2.10 -2.20 9.20; C -2.96 -0.72 9.20; C 0.86 2.93 9.20; Cu 5.06 -1.46 -8.47; Si 1.68 -0.51 9.85; Si -1.28 -1.20 9.85; Si -0.40 1.71 9.85; Si 0.83 -3.41 9.87; Si -3.37 0.99 9.87; Si 2.54 2.43 9.87; C -5.06 1.46 9.20; C 5.06 -1.46 9.21; Cu -1.26 -0.71 -10.58; Cu 0.02 1.45 -10.58; Cu 1.25 -0.74 -10.58; Si 4.63 0.24 9.87; Si 3.80 -2.68 9.87; Cu 2.54 1.45 -10.54; Cu -2.52 1.48 -10.54; Cu -0.02 -2.92 -10.54; Cu -1.25 3.65 -10.51; Cu -2.53 -2.91 -10.51; Cu 3.78 -0.74 -10.51; Cu -3.79 -0.71 -10.52; Cu 2.51 -2.93 -10.52; Cu 1.28 3.64 -10.52; Cu -5.06 1.46 -10.52; Cu 0.00 0.00 11.90; Si 6.75 -1.94 9.87; Cu -2.55 0.02 12.03; Cu 1.26 -2.22 12.03; Cu 1.30 2.20 12.03; Cu -1.30 -2.14 12.07; Cu 2.50 -0.06 12.07; Cu -1.20 2.20 12.07; Cu -3.77 2.16 12.07; Cu 3.81 -2.24 12.17; Cu -5.09 0.00 12.07; Cu 5.00 0.01 12.17; Cu -6.31 2.22 12.07; Cu 6.36 -2.15 12.17"}, "run_times": ["relaxations with the learned potential PET-MAD, which propose the guest's sites, 3 runs (108 to 163 atoms): 130 to 708 s each on 16 vCPUs (AMD EPYC).", "r²SCAN relaxation, 16 runs (108 to 164 atoms): 79 to 672 s each on 8 vCPUs (AMD EPYC, Intel Xeon).", "r²SCAN single point, with a search for lower electronic states, in the DFT code, 9 runs (108 to 163 atoms): 354 to 783 s each on 16 vCPUs (AMD EPYC).", "r²SCAN single point, with a search for lower electronic states, in the DFT code, 5 runs (108 to 164 atoms): 29 to 98 s each on one H200.", "PBEsol stresses of the perfect crystal, for its lattice, in the DFT code (1 atoms): 4 s on 16 vCPUs (AMD EPYC).", "PBEsol single point, with a search for lower electronic states, in the DFT code, 2 runs (108 atoms): 428 to 512 s each on 8 vCPUs (AMD EPYC).", "RPBE stresses of the perfect crystal, for its lattice, in the DFT code (1 atoms): 5 s on 16 vCPUs (AMD EPYC).", "RPBE single point, with a search for lower electronic states, in the DFT code, 2 runs (108 atoms): 426 to 557 s each on 8 vCPUs (AMD EPYC).", "PBEsol single point, with a search for lower electronic states, in the DFT code, 4 runs (163 to 164 atoms): 21 to 61 s each on one H200.", "PBEsol single point, with a search for lower electronic states, in the DFT code (163 atoms): 325 s on 16 vCPUs (AMD EPYC).", "RPBE single point, with a search for lower electronic states, in the DFT code, 4 runs (163 to 164 atoms): 22 to 69 s each on one H200.", "RPBE single point, with a search for lower electronic states, in the DFT code (163 atoms): 305 s on 16 vCPUs (AMD EPYC).", "r²SCAN relaxation, 3 runs (163 to 164 atoms): 351 to 1,285 s each on 16 vCPUs (AMD EPYC, Intel Xeon).", "r²SCAN relaxation, 4 runs (163 to 164 atoms): 17 to 22 s each on one H200.", "r²SCAN single point, with a search for lower electronic states, in the DFT code, 2 runs (163 to 164 atoms): 907 to 1,018 s each on 32 vCPUs (AMD EPYC).", "PBEsol single point, with a search for lower electronic states, in the DFT code (164 atoms): 1,084 s on 32 vCPUs (Intel Xeon).", "RPBE single point, with a search for lower electronic states, in the DFT code (164 atoms): 2,310 s on 32 vCPUs (Intel Xeon)."]}